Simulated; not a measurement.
{"formula": "BiNbO4", "space_group": "P-1", "property": "point defect", "of": {"defect": "interstitial Nb"}, "method": {"name": "r²SCAN supercell at one k-point, searched from several starting structures in PBEsol, relaxed in VASP, given its energies by single points in our DFT code, corrected for its size, and set against HSE06's band edges", "program": "VASP 6.6.1 for the supercells' structures, with our DFT code for their energies, our DFT code for the band edges and the permittivity, and pydefect 0.10.1 for the correction", "known_error": "This sort of defect wasn't checked systematically, but donors' levels deeper than 0.1 eV were 0.4 eV from measured ones on average, and anion vacancies' 0.6 eV; formation energies were 0.5 eV off for Schottky and Frenkel pairs, nearly all in halides, and a like calculation of neutral oxygen vacancies was 0.8 eV off. All those tests but the oxygen vacancies' had VASP's energies for the supercells, and not our DFT code's. The cells weren't relaxed again in our DFT code, which would usually change the energies only slightly. A capture's relaxation and emission peak are more sensitive to that."}, "notes": ["Charges from +5 to −1 were calculated, in a supercell of 72 atoms whose images lie 9.7 Å apart. There, at one mean-value k-point, away from Γ, VASP relaxed 19 defect structures with PBEsol, and then, with r²SCAN, the best at each charge that the defect held. A relaxation stops, often at its first step in the second functional, once it is predicted to gain under 4 meV more in the first or 8 meV in the second, and that gain is counted. One that runs out of steps may have up to 50 meV left. The size correction (after Kumagai and Oba) uses a static permittivity of 23 to 68 by axis.", "The remaining notes are on the crystal's structure and ground state.", "A real form can lie above another if it is made at high pressure or temperature. DFT can also misrank two forms, as r²SCAN puts rutile above anatase, and hcp Co above bcc.", "With spin–orbit coupling a gap in r²SCAN is usually too narrow, so it needn't be nearer the real one than the gap without."], "caution": "Some of these results are doubtful; see the notes after them.", "values": {"host_band_gap_eV": 3.84, "stable_charges": [5, 4, 3, 1, 0, -1], "further_charges_may_be_stable": true, "transition_levels": [{"charges": "+5/+4", "above_valence_band_eV": 2.6, "below_conduction_band_eV": 1.25}, {"charges": "+4/+3", "above_valence_band_eV": 2.79, "below_conduction_band_eV": 1.05}, {"charges": "+3/+1", "above_valence_band_eV": 2.98, "below_conduction_band_eV": 0.87}, {"charges": "+1/0", "above_valence_band_eV": 3.06, "below_conduction_band_eV": 0.78}, {"charges": "0/-1", "above_valence_band_eV": 3.34, "below_conduction_band_eV": 0.5}], "formation_energy_with_fermi_level_at_valence_band_top_eV": {"+5": -8.28, "+4": -5.68, "+3": -2.89, "+2": 0.14, "+1": 3.06, "0": 6.12, "-1": 9.46}, "formation_energy_with_fermi_level_in_mid_gap_eV": 1.33, "growth_for_these_energies": {"favours_the_defect": "most", "chemical_potentials_from_elements_at_0_K_eV": {"Nb": -4.0}, "in_equilibrium_with": ["elemental Bi", "solid Nb₂O₅ from the Materials Project"]}, "opposite_growth": {"chemical_potentials_from_elements_at_0_K_eV": {"Nb": -7.72}, "in_equilibrium_with": ["O₂ gas at 1000 K and 1 bar", "solid Bi₄Nb₂O₁₁ (structure by analogy)"], "adds_to_formation_energy_eV": 3.72}, "unpaired_electrons": {"+5": 0, "+4": 1, "+3": 0, "+1": null, "0": 1, "-1": 0}, "capture_of_a_carrier": {"charge_before": 4, "captures": "hole", "zero_phonon_line_eV": 2.6, "relaxation_energy_eV": 0.79, "mean_phonon_energy_meV": 63, "huang_rhys_factor": 12.5, "classical_barrier_to_nonradiative_capture_eV": 1.02, "emission_peak_if_radiative_eV": 1.8, "emission_width_at_300_K_eV": 0.58}}, "structure": {"cell": {"a": 5.543, "b": 7.651, "c": 7.973, "alpha": 77.79, "beta": 89.74, "gamma": 92.86}, "sites": [["Bi", "2i", 0.2169, 0.1667, 0.1264], ["Bi", "2i", 0.2651, 0.1219, 0.6282], ["Nb", "2i", 0.255, 0.6747, 0.1779], ["Nb", "2i", 0.2768, 0.6554, 0.6783], ["O", "2i", 0.0386, 0.8442, 0.6472], ["O", "2i", 0.0626, 0.4534, 0.7177], ["O", "2i", 0.0586, 0.894, 0.1765], ["O", "2i", 0.2011, 0.6704, 0.9515], ["O", "2i", 0.3434, 0.6808, 0.4472], ["O", "2i", 0.4209, 0.448, 0.2286], ["O", "2i", 0.4599, 0.1701, 0.8612], ["O", "2i", 0.4943, 0.104, 0.3219]], "relaxed_in": "r²SCAN", "starting_structure": "a measured one from the Crystallography Open Database"}, "ground_state": {"method": "r²SCAN", "program": "our DFT code", "energy_above_hull_meV_per_atom": 8, "magnetic_order": "none"}, "notes_on_the_results": {"notes": ["Aligned by the mean electrostatic potential, HSE06's valence-band top lies 0.48 eV below r²SCAN's, and its conduction-band bottom 0.33 eV above r²SCAN's, whose gap is 3.03 eV with the supercell's settings. These values leave out spin–orbit coupling, which narrows the ground state's gap by 0.11 eV. Unless it is said below, a deep level stays put while those edges move, so its depth changes by that edge's shift.", "The formation energies and levels are from single points in our DFT code with r²SCAN, at the same k-point, on the structures that VASP relaxed: the perfect cell's and the defect's at charges of +5, +4, +3, +2, +1, 0 and −1. The elements' energies are our DFT code's too, as the chemical potentials are. The structures, the spins, the orbitals that decide which states count and the relaxation that follows a capture are VASP's. So are r²SCAN's own gap and band edges above, and the energy by which the perfect crystal traps a carrier, which therefore compares only roughly with the energies here.", "The level (+3/+1) takes more than one electron at once, but there the charge +2 lies 0.05 eV higher, so near that a negative U isn't shown.", "At a charge of +3, it has 5 O at 1.86 to 2.15 Å, and one Bi atom has moved 0.7 Å away from it. At a charge of +4, with one unpaired electron and 57% of the atoms' spin on one Nb, it has 6 O at 1.89 to 2.26 Å. At a charge of +1, it has 6 O at 2.10 to 2.26 Å. At a charge of +5, it has 6 O at 1.89 to 2.19 Å, and 2 Bi atoms have moved 0.6 to 0.7 Å away from it. At a charge of 0, with one unpaired electron and 56% of the atoms' spin on one Nb, it has 6 O at 2.09 to 2.30 Å.", "From its element at 0 K, whatever else that would form, it costs 4.00 eV less.", "At a charge of +4 the defect can capture a hole from the valence-band top, which frees 2.60 eV. The atoms then move, by 2.4 amu^½ Å in mass-weighted distance, and give 0.79 eV to phonons, so the emission peaks at 1.80 eV. Of that relaxation, 0.35 eV is the correction for the cell's size, mostly for the ions' polarisation beyond it. The motion and its forces are only those within the cell. By the forces that set off that motion, the phonons' mean energy is 63 meV, and so the Huang–Rhys factor is 13. That makes the band 0.53 eV wide at half its height in the cold, and 0.58 eV at 300 K. The two states' parabolas cross 1.0 eV up, which is the classical barrier to capture without light. Any error in HSE06's gap passes into these energies. Stiff modes rule the phonons' mean energy, so the Huang–Rhys factor is a lower bound. This isn't the light of a transition within Nb's own d or f shells, which wasn't calculated. The hole is taken from its band's edge, though by this method it first traps itself in this crystal, by perhaps 0.29 eV, which would lower the zero-phonon line by as much. In our tests in GaN, this method's emission peaks were 0.15 to 0.9 eV too low.", "Where Nb has a partly filled d or f shell, its levels are less sure, since r²SCAN misplaces such a shell. The spin isn't settled, since with two unpaired electrons the charge of +1 lies only about 0.04 eV higher than with none. At a charge of +5 the correction for the cell's size is 1.4 eV. It takes the charge as a point, and hasn't been tested here at so high a charge, so what rests on that state is less sure than usual.", "O₂ is taken as no richer than at 1000 K and 1 bar, and all else is at 0 K. With the Fermi level less than 1.66 eV above the valence-band top its energy is below zero, so it would form until it had pushed the Fermi level back.", "The charge +4 is stable by only 0.10 eV, which is within this method's error, so it may not be stable at all. Its structure at a charge of −1 isn't described here, and may differ by bonds that are broken or made. Each charge's spin was chosen at a k-point that splits degenerate levels, and in PBEsol unless another came close there, so a higher one may be the true one. Only its likeliest places were calculated, so a lower one may have been missed. Only the nearest neighbours are listed, so longer bonds may be left out. In such a compound of Bi and Nb, HSE06's gap may be too wide as well as too narrow, and the levels' depths err with it. The edges' error also passes into the formation energies of charged states, and of those with a shallow or localised carrier.", "The remaining notes are on the crystal's structure and ground state.", "The crystal lies 8 meV per atom above another structure of this formula, a measured one (COD 1532718) in space group Pnna.", "Without spin–orbit coupling, a wide gap in r²SCAN of an oxide of Bi is typically within about 10% of the measured edge of absorption."]}, "run_times": {"this_property": ["Our DFT code, r²SCAN single point, 9 runs: from 16 s (24 atoms, 30 k-points) to 69 s (73 atoms, 1 k-point, spin-polarised, charged cell) on 4 vCPUs, summing to 6.2 min.", "Our DFT code, HSE06 single point with band energies (24 atoms, 18 k-points, bands at 1 k-point): 85 s on 16 vCPUs (AMD EPYC).", "Our DFT code, r²SCAN single point with band energies (24 atoms, 64 k-points, bands at 4 k-points): 11 s on 16 vCPUs (AMD EPYC).", "Our DFT code, r²SCAN DFPT Γ-point phonons, permittivity and Born charges with their ground state (24 atoms, 30 k-points, further k-points of its own for the field's response): 92 s on 16 vCPUs (AMD EPYC).", "pydefect, finite-size charge corrections, 26 runs: 2 to 3 s each on 4 vCPUs, summing to 63 s.", "Its runs, timed or not, include those on the perfect crystal, and any on an element, but not those behind its hull of competing phases."]}}